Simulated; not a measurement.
{"material": "amorphous Si₆₁Ti₃₀Nb₉ oxide", "family": "optical oxide films and glasses", "design": {"base": "Si", "second": "Nb", "second_percent": 9, "third": "Ti", "third_percent": 30, "fourth": null, "fourth_percent": 0}, "nominal_atomic_percent": {"Nb": 2.96, "O": 67.16, "Si": 20.03, "Ti": 9.85}, "method": "One cell of this glass, which learned potentials quenched from the melt and DFT then relaxed. One cell's values scatter about the glass's. Springs kept the hot anions from pairing. So fast a quench leaves more disorder than a real glass has, and the composition may really crystallise or unmix. VASP then calculated the cells in r²SCAN+rVV10 at one k-point, without spin. A learned potential proposes how the ions follow a strain or a field, and directions in which it slides are pinned. That can leave one cell's modulus a fifth too high. The moduli are Voigt's averages, an upper bound. Neighbours are counted within 1.32 times the cation's usual distance to its three nearest anions, and their means are over the cations. The mean bond length averages each kind of bond's median. The formation energy is from the elements' crystals and molecules, with no correction. The electrons' responses are plain r²SCAN's. The spectrum is of independent electrons on a finer mesh, with the empty bands raised by HSE06's shift. Tauc's line is fitted where α is 30,000 to 200,000 per cm, and no gap is given where it ends well below the cells' lowest transitions. The index is at 633 nm, from ε∞ in a finite field, with that spectrum's dispersion.", "check_against_measurements": {"summary": "Against measurements on dense films and bulk glasses of oxides and oxynitrides, this method's mean error, and its root-mean-square error in a change, were: density 1% low and 5% (45 cases); Young's modulus 18% low and 21% (29 cases); index 1% high and 3% (34 cases); dielectric constant κ 3% low and 37% (76 cases); Tauc gap 13% low and 23% (31 cases, and 1 with no value). Over amorphous materials of all sorts, they were 1% high and 2% for 50 bond lengths, and 1% high and 13% for 53 coordination numbers. No formation energy or thermal conductivity was compared.", "properties": {"density": {"bar": "met", "least_change_taken_as_resolved": "12%"}, "Young's modulus": {"bar": "missed, with an error in a change of 21% (23% among films), against a bar of 11% and 64% for predicting no change", "least_change_taken_as_resolved": "26%"}, "refractive index": {"bar": "missed, with an error in a change of 4.1% among films, against a bar of 3.5% and 19% for predicting no change", "least_change_taken_as_resolved": "7%"}, "dielectric constant κ": {"bar": "missed, with an error in a change of 37% (45% among films), against a bar of 15% and 90% for predicting no change", "least_change_taken_as_resolved": "57%"}, "Tauc gap": {"bar": "missed, with an error in a change of 23%, against a bar of 9% and 39% for predicting no change", "least_change_taken_as_resolved": "26%"}, "mean bond length": {"bar": "missed, with an error in a change of 2.7% among films, against a bar of 2% and 22% for predicting no change", "least_change_taken_as_resolved": "4%"}, "mean coordination number": {"bar": "missed, with an error in a change of 13% (15% among films), against a bar of 10% and 69% for predicting no change", "least_change_taken_as_resolved": "17%"}}}, "atoms_in_the_cell": {"Nb": 2, "O": 65, "Si": 20, "Ti": 10}, "density_g_per_cm3": 2.786, "youngs_modulus_gpa": 60.718, "mean_coordination": 4.406, "mean_bond_length_angstrom": 1.723, "formation_energy_ev_per_atom": -3.027, "static_dielectric_constant": 7.955, "refractive_index": 1.75, "tauc_gap_ev": 4.564, "bulk_modulus_gpa": 37.029, "shear_modulus_gpa": 24.748, "electronic_dielectric_constant": 2.964, "hse06_gap_between_levels_at_gamma_ev": 4.802, "failures": [], "structure_from_the_learned_potential": {"cubic_cell_side_angstrom": 11.025, "positions_angstrom": {"Nb": [[6.428, 7.447, 6.898], [5.706, 5.317, 9.733]], "O": [[8.812, 3.585, 4.535], [8.277, 7.244, 1.546], [5.608, 6.982, 10.349], [1.998, 2.824, 7.758], [7.215, 9.581, 6.954], [9.578, 3.148, 7.052], [3.478, 4.273, 5.713], [9.526, 3.822, 10.972], [5.052, 9.038, 7.421], [3.885, 0.74, 3.056], [7.925, 7.224, 5.75], [10.657, 1.791, 5.055], [7.08, 3.977, 10.029], [4.245, 4.926, 3.243], [7.707, 7.487, 8.505], [11.001, 1.182, 8.057], [4.697, 2.759, 7.489], [4.386, 8.831, 0.574], [7.041, 9.776, 9.498], [6.544, 3.758, 2.913], [10.887, 10.708, 3.25], [5.754, 0.605, 0.975], [10.769, 2.165, 2.498], [0.893, 4.556, 10.19], [0.848, 10.783, 0.739], [9.422, 9.546, 8.251], [2.356, 0.267, 7.058], [10.623, 8.599, 1.611], [0.061, 4.463, 5.348], [6.571, 2.521, 5.687], [5.355, 5.21, 0.936], [5.88, 7.492, 2.579], [4.806, 10.514, 9.354], [9.273, 10.867, 1.249], [1.239, 7.133, 9.381], [6.215, 0.717, 7.695], [2.945, 6.285, 0.389], [6.997, 9.612, 1.338], [2.537, 5.784, 7.824], [5.879, 5.867, 7.836], [5.431, 9.741, 3.876], [5.241, 7.207, 5.447], [9.471, 9.401, 5.597], [2.317, 8.532, 7.532], [1.727, 2.305, 0.705], [2.186, 3.431, 3.574], [6.354, 1.062, 3.412], [4.449, 2.836, 1.551], [8.041, 8.766, 3.588], [8.64, 1.154, 3.422], [7.836, 1.993, 0.712], [4.744, 0.667, 5.596], [3.409, 0.439, 0.56], [8.798, 0.666, 6.88], [10.105, 7.158, 4.258], [0.43, 6.947, 6.701], [9.145, 8.627, 10.56], [3.248, 9.151, 5.084], [8.717, 1.994, 9.241], [1.949, 0.811, 9.558], [3.43, 7.584, 2.697], [10.219, 6.371, 0.084], [2.054, 6.004, 4.356], [0.315, 4.734, 1.697], [3.955, 4.604, 9.435]], "Si": [[10.048, 3.255, 5.512], [2.992, 4.671, 4.237], [1.899, 0.81, 0.115], [8.78, 10.087, 6.872], [5.079, 0.263, 4.045], [10.711, 4.862, 0.203], [10.267, 1.138, 3.623], [6.008, 10.213, 8.201], [8.268, 2.949, 10.485], [9.605, 7.68, 0.734], [1.584, 1.267, 8.067], [10.7, 10.216, 1.689], [5.178, 4.168, 2.146], [4.369, 1.233, 1.582], [5.546, 1.707, 6.632], [8.359, 8.763, 9.203], [7.25, 8.277, 2.26], [8.906, 8.107, 4.776], [1.584, 7.137, 7.809], [9.518, 1.75, 7.863]], "Ti": [[3.345, 3.975, 7.484], [4.493, 8.165, 4.025], [7.352, 2.629, 4.067], [1.122, 3.201, 2.144], [0.401, 6.196, 5.071], [5.471, 10.029, 10.955], [4.382, 7.089, 1.215], [3.307, 9.745, 6.732], [2.266, 5.679, 9.889], [7.677, 0.514, 1.766]]}}, "structure_relaxed_by_dft": {"cubic_cell_side_angstrom": 11.054, "positions_angstrom": {"Nb": [[6.434, 7.463, 6.921], [5.719, 5.354, 9.773]], "O": [[8.844, 3.599, 4.524], [8.306, 7.269, 1.556], [5.637, 7.024, 10.397], [2.042, 2.827, 7.79], [7.225, 9.603, 6.973], [9.592, 3.159, 7.054], [3.487, 4.296, 5.733], [9.556, 3.838, 11.002], [5.067, 9.054, 7.456], [3.908, 0.74, 3.061], [7.944, 7.247, 5.785], [10.677, 1.799, 5.06], [7.096, 4.005, 10.062], [4.242, 4.939, 3.245], [7.696, 7.512, 8.537], [11.04, 1.214, 8.06], [4.74, 2.774, 7.498], [4.397, 8.86, 0.609], [7.067, 9.805, 9.528], [6.549, 3.76, 2.909], [10.91, 10.744, 3.253], [5.759, 0.587, 0.971], [10.813, 2.17, 2.498], [0.903, 4.573, 10.223], [0.832, 10.83, 0.732], [9.437, 9.561, 8.272], [2.366, 0.262, 7.077], [10.654, 8.632, 1.609], [0.07, 4.476, 5.367], [6.623, 2.506, 5.698], [5.345, 5.222, 0.931], [5.896, 7.506, 2.585], [4.826, 10.51, 9.401], [9.286, 10.889, 1.251], [1.245, 7.141, 9.4], [6.216, 0.709, 7.726], [2.955, 6.308, 0.39], [7.013, 9.633, 1.355], [2.559, 5.797, 7.85], [5.87, 5.891, 7.867], [5.447, 9.767, 3.879], [5.247, 7.244, 5.464], [9.486, 9.427, 5.615], [2.352, 8.532, 7.55], [1.715, 2.326, 0.682], [2.187, 3.44, 3.594], [6.383, 1.058, 3.408], [4.456, 2.838, 1.554], [8.052, 8.779, 3.612], [8.662, 1.172, 3.408], [7.846, 2.01, 0.708], [4.777, 0.678, 5.601], [3.393, 0.447, 0.575], [8.82, 0.665, 6.917], [10.128, 7.178, 4.276], [0.44, 6.961, 6.72], [9.16, 8.625, 10.588], [3.261, 9.191, 5.101], [8.746, 2.02, 9.265], [1.952, 0.804, 9.578], [3.442, 7.605, 2.71], [10.263, 6.387, 0.101], [2.063, 6.028, 4.373], [0.32, 4.736, 1.707], [3.977, 4.625, 9.461]], "Si": [[10.074, 3.271, 5.515], [2.992, 4.685, 4.252], [1.892, 0.822, 0.108], [8.798, 10.114, 6.894], [5.105, 0.264, 4.047], [10.747, 4.873, 0.21], [10.293, 1.149, 3.622], [6.027, 10.232, 8.234], [8.288, 2.972, 10.513], [9.638, 7.698, 0.742], [1.596, 1.272, 8.086], [10.723, 10.251, 1.689], [5.18, 4.178, 2.147], [4.377, 1.233, 1.578], [5.582, 1.707, 6.644], [8.378, 8.781, 9.233], [7.271, 8.296, 2.275], [8.926, 8.125, 4.8], [1.6, 7.142, 7.827], [9.544, 1.766, 7.882]], "Ti": [[3.384, 3.985, 7.507], [4.495, 8.2, 4.043], [7.376, 2.644, 4.063], [1.139, 3.207, 2.147], [0.402, 6.216, 5.082], [5.504, 10.026, 10.999], [4.394, 7.11, 1.232], [3.317, 9.767, 6.756], [2.28, 5.695, 9.924], [7.694, 0.53, 1.759]]}}, "run_times": ["melt and quench on the learned potential PET-MAD-S 1.6, 6 runs (97 to 104 atoms): 6,606 to 7,004 s each on 4 vCPUs (AMD EPYC).", "r²SCAN+rVV10 relaxation in VASP, 6 runs (97 to 104 atoms): 339 to 2,390 s each on 16 vCPUs (AMD EPYC, Intel Xeon).", "r²SCAN response to a field in VASP, 4 runs (97 to 98 atoms): 1,166 to 3,237 s each on 16 vCPUs (AMD EPYC, Intel Xeon).", "r²SCAN+rVV10 force constants in VASP, 4 runs (97 to 98 atoms): 505 to 944 s each on 16 vCPUs (AMD EPYC, Intel Xeon).", "r²SCAN+rVV10 elastic constants in VASP, 6 runs (97 to 104 atoms): 794 to 1,417 s each on 16 vCPUs (AMD EPYC, Intel Xeon).", "HSE06 levels in VASP, 4 runs (97 to 98 atoms): 190 to 211 s each on 16 vCPUs (AMD EPYC, Intel Xeon).", "r²SCAN optical spectrum in VASP, 4 runs (97 to 98 atoms): 462 to 816 s each on 16 vCPUs (AMD EPYC, Intel Xeon).", "r²SCAN response to a field in VASP (again, by damped steps, as the Born charges had missed their sum rule), 2 runs (97 to 98 atoms): 2,424 to 2,597 s each on 16 vCPUs (AMD EPYC)."]}